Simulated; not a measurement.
{"formula": "Ti6Sn2Sb", "space_group": "P-62m", "property": "Bader charges", "method": {"name": "r²SCAN, with Bader's analysis of the density", "program": "our DFT code", "known_error": "In our tests on over 100 crystals, our DFT code's and VASP's mean charges of an element differed by 0.01 e in the median, and by about 0.3 e at most, in perchlorates, where our DFT code's match a calculation with all the electrons."}, "notes": ["Sites are numbered by element in the order of the structure's list, and are given only where an element's atoms differ by 0.05 e or more.", "A Bader charge is not an oxidation state: in a salt it's usually smaller, and in an alloy it also counts how the atoms share the space.", "Our own script averages the atoms' charges, and gives any maximum of the density on a bond between two like atoms of a non-metal or metalloid to those atoms.", "Electrons between the atoms, as in an electride, count as an atom's unless the density has a maximum there.", "The values leave out spin–orbit coupling."], "values": {"mean_charges_e": {"Ti": 0.97, "Sn": -1.84, "Sb": -2.13}, "charges_of_unlike_sites_e": {"Ti1": 0.93, "Ti2": 1.0}, "mean_basin_volumes_Å3": {"Ti": 13.6, "Sn": 30.0, "Sb": 29.4}}, "structure": {"cell": {"a": 7.312, "c": 3.69}, "sites": [["Ti", "3f", 0.2623, 0, 0], ["Ti", "3g", 0.6016, 0, 0.5], ["Sn", "2c", "1/3", "2/3", 0], ["Sb", "1b", 0, 0, 0.5]], "relaxed_in": "r²SCAN", "starting_structure": "a calculated one from the Alexandria database"}, "ground_state": {"method": "r²SCAN", "program": "our DFT code", "energy_above_hull_meV_per_atom": 66, "magnetic_order": "none"}, "run_times": {"this_property": ["Our DFT code, r²SCAN single point with Bader charges (9 atoms, 686 k-points): 27 s on 4 vCPUs (AMD EPYC)."]}}